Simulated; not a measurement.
{"formula": "Mn2GaC", "space_group": "R3m", "property": "magnetocrystalline anisotropy and orbital moments", "method": {"name": "r²SCAN with spin–orbit coupling, in the projected form, by second variation, summed by tetrahedra", "program": "dft", "known_error": "On 20 ferromagnetic metals in our tests, given their measured structures and orders, it had the measured easy direction for 16 and the anisotropy constant within a factor of two for 10, but another order can reverse its sign. r²SCAN has no unique form for spins that can tilt. On 60 random magnets with small cells, in the DFT code but with smearing, older PAW data and coarser k-meshes, the spin–orbit part in its multicollinear form, which we trust less, differed from the projected form's by a median of 21%, and had the other sign for 6. In the projected form, second variation came within 10% of self-consistent runs for 56 of the 58 of those that had both."}, "notes": ["The anisotropy is for 0 K, and includes the dipolar energy. We haven't tested the orbital moments against measurements.", "The remaining notes are on the crystal's structure and ground state.", "r²SCAN can give a metal moments that are too large, or that the real one lacks, and can choose the wrong order."], "caution": "The crystal's structure or ground state is in some doubt; see the notes after the results.", "values": {"anisotropy_constant_MJ_per_m3": -0.69, "anisotropy_energy_meV_per_magnetic_atom": -0.098, "easy_plane_at_right_angles_to": "c", "direction_is_clear_of_the_k_point_error": true, "orbital_moments_μB": {"spins along c": {"Mn1": 0.017, "Mn2": 0.017}, "spins along a": {"Mn1": 0.024, "Mn2": 0.024}}}, "structure": {"cell": {"a": 2.874, "c": 18.967}, "sites": [["Mn", "3a", 0, 0, 0], ["Mn", "3a", 0, 0, 0.2193], ["Ga", "3a", 0, 0, 0.4427], ["C", "3a", 0, 0, 0.6103]], "relaxed_in": "r²SCAN", "starting_structure": "a calculated one from the Alexandria database"}, "ground_state": {"method": "r²SCAN", "program": "dft", "energy_above_hull_meV_per_atom": 36, "magnetic_order": "antiferromagnetic"}, "notes_on_the_results": {"notes": ["In the calculated order, spins are parallel out to 3.96 Å, and opposed in all of the Mn1–Mn2 pairs at 4.16 Å and in none at 4.89 Å. An element's sites are numbered as they come in the structure. The real crystal's pattern can be another.", "Spin–orbit coupling is added to the collinear state by second variation. In r²SCAN the spin moments within atomic spheres are Mn1 ±2.39, Mn2 ±2.39, C ±0.28 μB.", "The spins lie in the plane at right angles to c. Along c they cost 0.098 meV per magnetic atom more, so K = −0.69 MJ/m³, to within about 0.04 from the k-points and how they are summed.", "In meV per magnetic atom, the energy along a less that along c is made of +0.030 from spin–orbit coupling in second variation with smearing, −0.010 from removing the smearing and −0.117 from the dipolar fields between the atoms (without a sample's shape). Half the change in each element's spin–orbit energy is Mn +0.020, Ga +0.010, C +0.000. That splits what two elements cause together equally between them, and would add up to the first part if second order were exact.", "Orbital moments are means over a site's atoms, projected on orthogonalised (Löwdin) atomic orbitals, in second variation, and positive where parallel to the atom's spin.", "The dipolar part is summed over the spin density of the run without spin–orbit coupling. It leaves out each atom's field on itself, taking an atom to be all the points that lie nearest to it. With touching spheres as the atoms, it would be −0.115 meV per magnetic atom, in place of −0.117.", "In its projected form, r²SCAN sees the spin density only along the direction that is being tested, so a tilt of the spins away from that direction has no exchange field.", "The finest k-mesh has 3,872 points. The directions' energies are summed on it by tetrahedra, which have no smearing but converge more slowly with the k-mesh. The density, the spin and orbital moments and the elements' shares have a Gaussian smearing of 0.1 eV. The PAW data and the cutoff, of 528 eV, are the defaults of the DFT code.", "The remaining notes are on the crystal's structure and ground state.", "The crystal lies 36 meV per atom above another structure of this formula, one built by analogy with a form of Cr₂GaC, in space group P6_3/mmc."]}, "run_times": {"this_property": ["r²SCAN single point (8 atoms, 484 k-points, spin-polarised): 11 s on 4 vCPUs (Intel Xeon).", "NumPy and SciPy, dipolar sum over the spin density: 2 s on 4 vCPUs (Intel Xeon).", "r²SCAN single point with force-theorem magnetic anisotropy, continued from the converged state, 2 runs (8 atoms, 484 k-points, spin-polarised): 32 s and 2.1 min (3,872-point k-mesh for the non-self-consistent bands) on 4 vCPUs (Intel Xeon).", "Together these used 11 vCPU-minutes."]}}